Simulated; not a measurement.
{"formula": "MoPd2Cu", "space_group": "P4/mmm", "property": "electric field gradients and quadrupole couplings", "method": {"name": "r²SCAN", "program": "our DFT code", "known_error": "In our tests on 74 crystals, 83 quadrupole couplings of various elements lay typically 10% from the measured ones, and within 25% four times in five, though small ones can be far off."}, "notes": ["The gradients are for atoms at rest. Vzz is the tensor's principal value of largest size. A coupling is the size of eQVzz/h, for the isotope's tabulated quadrupole moment Q (Stone, IAEA, INDC(NDS)-0833, 2021).", "The gradient at Pd is what is left of large parts that cancel. In our repeats of gradients over 0.3 × 10²¹ V/m² that passed our other checks, our DFT code's and VASP's sizes differed by over a quarter at 3 of 36 sites of Pd and 12 of 55 of Pt."], "caution": "Some of these results are doubtful; see the notes after them.", "structure": {"cell": {"a": 2.74, "c": 7.506}, "sites": [["Mo", "1a", 0, 0, 0], ["Pd", "2h", 0.5, 0.5, 0.2606], ["Cu", "1b", 0, 0, 0.5]], "relaxed_in": "r²SCAN", "starting_structure": "a calculated one from the Alexandria database"}, "values": {"sites": {"Mo": {"Vzz_1e21_V_per_m2": 0.15, "asymmetry": 0.0, "isotope": "95Mo", "quadrupole_coupling_size_MHz": 0.079, "highest_NQR_line_MHz": 0.024}, "Pd": {"Vzz_1e21_V_per_m2": 0.72, "asymmetry": 0.0, "isotope": "105Pd", "quadrupole_coupling_size_MHz": 11.5, "highest_NQR_line_MHz": 3.44}, "Cu": {"Vzz_1e21_V_per_m2": 1.2, "asymmetry": 0.0, "Vzz_axis": "along c", "isotope": "63Cu", "quadrupole_coupling_size_MHz": 6.4, "highest_NQR_line_MHz": 3.2}}}, "ground_state": {"method": "r²SCAN", "program": "our DFT code", "energy_above_hull_meV_per_atom": 23, "magnetic_order": "none"}, "notes_on_the_results": {"notes": ["By Löwdin's projections, Cu's d orbitals hold 9.78 electrons, and dxy + dx²−y² − (dxz + dyz)/2 − dz² is +0.02, with z along the axis of Vzz. These counts move charge from anions to cations, so they compare only between sites with like neighbours, and to about 0.03 electron. A positive imbalance makes Vzz more positive, but uneven p orbitals, which aren't counted, often outweigh it.", "At Mo and Pd, a coarser mesh of k-points may change the gradient by up to a quarter, or by 0.04 × 10²¹ V/m² where it is small."]}, "run_times": {"this_property": ["Our DFT code, r²SCAN single point with electric field gradients (4 atoms, 17,640 k-points): 23 s on 16 vCPUs (AMD EPYC).", "Our DFT code, r²SCAN single point with electric field gradients (4 atoms, 7,056 k-points): 35 s on 4 vCPUs (AMD EPYC).", "Our DFT code, r²SCAN single point (4 atoms, 3,468 k-points): 17 s on 4 vCPUs (AMD EPYC).", "Together these used 9.6 vCPU-minutes."]}}